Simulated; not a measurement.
{"series": "The hops that limit the travel of guests between the sites in β-Si3N4, at the charge 0", "what_changes": "the guest", "about": "These values are gathered from the members' own records, and the series may have further members that aren't given here. A pair of members is compared in the methods that have both. The methods disagree on it if two put it in opposite orders, each by more than any stated margin, and it's otherwise too close to tell if one is within that margin. Signs are counted likewise. A percentage is null where the mean size is within the margin. Agreement between methods doesn't show that they're right.", "quantities": [{"quantity": "the migration volume, in Å³", "methods_and_checks": ["Plane-wave PAW DFT, from supercells' stresses, with each method on its own lattice. This kind missed its check against measurements. The main methods missed five measured migration volumes, all small, by 93% of their mean size on average. Only one was in a host with a gap, germanium, where r²SCAN has the right sign but over twice the size. No saddle's anisotropy was checked. A migration volume can depend on the supercell's size, mostly in oxides and Ge. In r²SCAN a larger supercell changed 13 of 77 migration volumes by over 10% and 0.5 Å³, with a median of 19% among those. Ten of them were among the 32 in oxides, and two among the five in Ge."], "members": [{"member": "an interstitial Ag", "r²SCAN": 0.0, "HSE06": 0.0, "PBEsol": 0.0}, {"member": "an interstitial Ar", "r²SCAN": -0.1, "HSE06": -0.1, "PBEsol": -0.1}, {"member": "an interstitial Fe", "r²SCAN": 1.6, "HSE06": 1.5, "PBEsol": 2.0}, {"member": "an interstitial Ge", "r²SCAN": -0.3, "HSE06": -0.3, "PBEsol": -0.4}, {"member": "an interstitial Mn", "r²SCAN": 0.7, "HSE06": 1.0, "PBEsol": 0.8}, {"member": "an interstitial O", "r²SCAN": 2.0, "HSE06": 1.9, "PBEsol": 2.0}, {"member": "an interstitial Pd", "r²SCAN": 0.1, "HSE06": 0.1, "PBEsol": 0.1}, {"member": "an interstitial Pt", "r²SCAN": -0.2, "HSE06": -0.1, "PBEsol": -0.4}, {"member": "an interstitial S", "r²SCAN": -1.5, "HSE06": -1.7, "PBEsol": -1.7}, {"member": "an interstitial Sn", "r²SCAN": -0.4, "HSE06": -0.4, "PBEsol": -0.5}], "agreement": {"margin": 0.7, "all methods": {"on_each_member's_sign": {"agree": 3, "disagree": 0, "too_close_to_tell": 7}, "on_each_pair's_order": {"agree": 26, "disagree": 0, "too_close_to_tell": 19}}, "HSE06 against r²SCAN": {"on_each_member's_sign": {"agree": 3, "disagree": 0, "too_close_to_tell": 7}, "on_each_pair's_order": {"agree": 26, "disagree": 0, "too_close_to_tell": 19}, "mean_difference": 0.0, "mean_absolute_difference_as_percent_of_the_mean_size": null, "mean_absolute_difference_in_changes_between_members_as_percent_of_their_mean_size": 12.4}, "PBEsol against r²SCAN": {"on_each_member's_sign": {"agree": 3, "disagree": 0, "too_close_to_tell": 7}, "on_each_pair's_order": {"agree": 27, "disagree": 0, "too_close_to_tell": 18}, "mean_difference": -0.01, "mean_absolute_difference_as_percent_of_the_mean_size": null, "mean_absolute_difference_in_changes_between_members_as_percent_of_their_mean_size": 16.1}}}]}